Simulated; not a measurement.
{"formula": "Na2SnS3·7H2O", "space_group": "P-1", "property": "electric field gradients and quadrupole couplings", "method": {"name": "r²SCAN+rVV10", "program": "dft", "known_error": "In our tests on 74 crystals, 83 quadrupole couplings of various elements lay typically 10% from the measured ones, and within 25% four times in five, though small ones can be far off."}, "notes": ["The gradients are for atoms at rest. Vzz is the tensor's principal value of largest size. A coupling is the size of eQVzz/h, for the isotope's tabulated quadrupole moment Q (Stone, IAEA, INDC(NDS)-0833, 2021). A site's number counts its element's sites in the structure's order.", "Spin–orbit coupling is left out, which can move the gradients at and beside Sn. In our tests it moved some heavy elements' by next to nothing, and Bi's in Bi₂Se₃ by over half.", "Our tests had no ²H. Where water or a CH₃, NH₃ or NH₄ group turns, a measured coupling is an average, and can be far smaller.", "The remaining notes are on the crystal's structure and ground state.", "The gap in r²SCAN+rVV10 is typically 20 to 30% too narrow, by our tests."], "caution": "Some of these results are doubtful; see the notes after them.", "values": {"sites": {"Na1": {"Vzz_1e21_V_per_m2": 0.72, "asymmetry": 0.13, "Vzz_axis": "at 77° to its shortest bond (to O)", "isotope": "23Na", "quadrupole_coupling_size_MHz": 1.82, "highest_NQR_line_MHz": 0.91}, "Na2": {"Vzz_1e21_V_per_m2": 0.62, "asymmetry": 0.83, "Vzz_axis": "towards a neighbouring O", "isotope": "23Na", "quadrupole_coupling_size_MHz": 1.57, "highest_NQR_line_MHz": 0.869}, "Sn": {"Vzz_1e21_V_per_m2": -13.4, "asymmetry": 0.82}, "O1": {"Vzz_1e21_V_per_m2": -15.2, "asymmetry": 0.76, "isotope": "17O", "quadrupole_coupling_size_MHz": 9.4, "highest_NQR_line_MHz": 2.59}, "O2": {"Vzz_1e21_V_per_m2": -14.1, "asymmetry": 0.82, "isotope": "17O", "quadrupole_coupling_size_MHz": 8.74, "highest_NQR_line_MHz": 2.38}, "O3": {"Vzz_1e21_V_per_m2": -14.6, "asymmetry": 0.78, "isotope": "17O", "quadrupole_coupling_size_MHz": 9.06, "highest_NQR_line_MHz": 2.49}, "O4": {"Vzz_1e21_V_per_m2": -14.1, "asymmetry": 0.78, "isotope": "17O", "quadrupole_coupling_size_MHz": 8.71, "highest_NQR_line_MHz": 2.39}, "O5": {"Vzz_1e21_V_per_m2": -13.8, "asymmetry": 0.83, "isotope": "17O", "quadrupole_coupling_size_MHz": 8.54, "highest_NQR_line_MHz": 2.32}, "O6": {"Vzz_1e21_V_per_m2": -13.5, "asymmetry": 0.81, "isotope": "17O", "quadrupole_coupling_size_MHz": 8.37, "highest_NQR_line_MHz": 2.28}, "O7": {"Vzz_1e21_V_per_m2": -13.7, "asymmetry": 0.81, "isotope": "17O", "quadrupole_coupling_size_MHz": 8.5, "highest_NQR_line_MHz": 2.32}, "H1": {"Vzz_1e21_V_per_m2": 3.66, "asymmetry": 0.13, "isotope": "2H", "quadrupole_coupling_size_MHz": 0.253, "highest_NQR_line_MHz": 0.198}, "H2": {"Vzz_1e21_V_per_m2": 3.89, "asymmetry": 0.12, "isotope": "2H", "quadrupole_coupling_size_MHz": 0.269, "highest_NQR_line_MHz": 0.21}, "H3": {"Vzz_1e21_V_per_m2": 4.11, "asymmetry": 0.12, "isotope": "2H", "quadrupole_coupling_size_MHz": 0.284, "highest_NQR_line_MHz": 0.221}, "H4": {"Vzz_1e21_V_per_m2": 3.89, "asymmetry": 0.12, "isotope": "2H", "quadrupole_coupling_size_MHz": 0.269, "highest_NQR_line_MHz": 0.209}, "H5": {"Vzz_1e21_V_per_m2": 3.79, "asymmetry": 0.13, "isotope": "2H", "quadrupole_coupling_size_MHz": 0.262, "highest_NQR_line_MHz": 0.205}, "H6": {"Vzz_1e21_V_per_m2": 3.49, "asymmetry": 0.13, "isotope": "2H", "quadrupole_coupling_size_MHz": 0.241, "highest_NQR_line_MHz": 0.189}, "H7": {"Vzz_1e21_V_per_m2": 4.0, "asymmetry": 0.11, "isotope": "2H", "quadrupole_coupling_size_MHz": 0.276, "highest_NQR_line_MHz": 0.215}, "H8": {"Vzz_1e21_V_per_m2": 3.75, "asymmetry": 0.11, "isotope": "2H", "quadrupole_coupling_size_MHz": 0.259, "highest_NQR_line_MHz": 0.202}, "H9": {"Vzz_1e21_V_per_m2": 3.48, "asymmetry": 0.14, "isotope": "2H", "quadrupole_coupling_size_MHz": 0.24, "highest_NQR_line_MHz": 0.189}, "H10": {"Vzz_1e21_V_per_m2": 3.45, "asymmetry": 0.13, "isotope": "2H", "quadrupole_coupling_size_MHz": 0.238, "highest_NQR_line_MHz": 0.186}, "H11": {"Vzz_1e21_V_per_m2": 3.39, "asymmetry": 0.14, "isotope": "2H", "quadrupole_coupling_size_MHz": 0.235, "highest_NQR_line_MHz": 0.184}, "H12": {"Vzz_1e21_V_per_m2": 3.51, "asymmetry": 0.13, "isotope": "2H", "quadrupole_coupling_size_MHz": 0.242, "highest_NQR_line_MHz": 0.19}, "H13": {"Vzz_1e21_V_per_m2": 3.77, "asymmetry": 0.12, "isotope": "2H", "quadrupole_coupling_size_MHz": 0.26, "highest_NQR_line_MHz": 0.203}, "H14": {"Vzz_1e21_V_per_m2": 3.6, "asymmetry": 0.12, "isotope": "2H", "quadrupole_coupling_size_MHz": 0.249, "highest_NQR_line_MHz": 0.194}, "S1": {"Vzz_1e21_V_per_m2": 14.0, "asymmetry": 0.06, "isotope": "33S", "quadrupole_coupling_size_MHz": 23.5, "highest_NQR_line_MHz": 11.8}, "S2": {"Vzz_1e21_V_per_m2": -12.9, "asymmetry": 0.41, "isotope": "33S", "quadrupole_coupling_size_MHz": 21.6, "highest_NQR_line_MHz": 11.1}, "S3": {"Vzz_1e21_V_per_m2": 16.3, "asymmetry": 0.08, "isotope": "33S", "quadrupole_coupling_size_MHz": 27.3, "highest_NQR_line_MHz": 13.7}}}, "structure": {"cell": {"a": 6.902, "b": 9.595, "c": 10.104, "alpha": 92.22, "beta": 92.7, "gamma": 106.87}, "sites": [["Na", "2i", 0.0981, 0.4737, 0.1575], ["Na", "2i", 0.2906, 0.3674, 0.4432], ["Sn", "2i", 0.4332, 0.0953, 0.8804], ["O", "2i", 0.0335, 0.2147, 0.5648], ["O", "2i", 0.0474, 0.3592, 0.9377], ["O", "2i", 0.1621, 0.2563, 0.2336], ["O", "2i", 0.1688, 0.5696, 0.3815], ["O", "2i", 0.2459, 0.656, 0.8023], ["O", "2i", 0.4156, 0.4868, 0.6478], ["O", "2i", 0.4971, 0.7856, 0.5074], ["H", "2i", 0.0376, 0.1784, 0.2458], ["H", "2i", 0.0385, 0.7407, 0.0579], ["H", "2i", 0.0706, 0.8555, 0.4911], ["H", "2i", 0.0643, 0.618, 0.3918], ["H", "2i", 0.0901, 0.1548, 0.6221], ["H", "2i", 0.1833, 0.3504, 0.9239], ["H", "2i", 0.2417, 0.2065, 0.1838], ["H", "2i", 0.2644, 0.756, 0.777], ["H", "2i", 0.2908, 0.6456, 0.4162], ["H", "2i", 0.3271, 0.6626, 0.8861], ["H", "2i", 0.3492, 0.5514, 0.6927], ["H", "2i", 0.4319, 0.1392, 0.5511], ["H", "2i", 0.4411, 0.8389, 0.5722], ["H", "2i", 0.444, 0.4292, 0.7201], ["S", "2i", 0.255, 0.9753, 0.6833], ["S", "2i", 0.2598, 0.98, 0.074], ["S", "2i", 0.5038, 0.3466, 0.9167]], "relaxed_in": "r²SCAN+rVV10", "starting_structure": "a calculated one from the Alexandria database"}, "ground_state": {"method": "r²SCAN+rVV10", "program": "dft", "energy_above_hull_meV_per_atom": 6, "magnetic_order": "none"}, "notes_on_the_results": {"notes": ["Where the asymmetry is near 1, Vzz's sign and axis say little."]}, "run_times": {"this_property": ["r²SCAN+rVV10 single point with electric field gradients (54 atoms, 72 k-points): 43 s on 16 vCPUs (Intel Xeon)."]}}